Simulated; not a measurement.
{"formula": "Ba2CuTeO6", "space_group": "C2/m", "property": "relaxed structure and ground state", "method": {"name": "r²SCAN+U (U = 3 eV on Cu)", "program": "dft", "spin_orbit_shift_from": {"band gap": "r²SCAN+U+SOC", "formation energy": "r²SCAN+U+SOC"}, "in_general": "The crystal is relaxed with density functional theory in a plane-wave PAW code, using r²SCAN+U, with spin. That is r²SCAN, a meta-GGA functional, with Dudarev's U of 1.4 eV on Ti, 1 eV on V, 1 eV on Cr, 1.7 eV on Mn, 2.5 eV on Fe, 2.3 eV on Co, 2.4 eV on Ni, 2.7 eV on Mo, 3 eV on W and 3 eV on Cu. DFT starts from a learned potential's guess (PET-MAD or PET-OMat) where that lies near the starting structure, and from the starting structure too where the guess goes far. A few collinear magnetic orders are tried wherever a moment survives, and the relaxation keeps the starting symmetry unless such an order, or an order of the orbitals, lowers it. All this is at 0 K, for perfectly ordered crystals, without zero-point energy, spin–orbit coupling or long-range dispersion forces. Each U acts on the metal's d orbitals, made orthogonal to its neighbours' orbitals. Shinagawa et al. fitted the values to oxides' enthalpies and cathodes' voltages (2026, arXiv:2611.35542), and we refitted V's and Fe's to measured enthalpies, since theirs act on other orbitals and are too strong on these. With a U the d electrons can settle in several states. So where a magnetic ion's electrons have a choice of orbitals, or a magnet has little or no gap, the DFT code searches for the lowest state within the cell. Where its orbitals have less symmetry than the crystal, the atoms are free to follow. Bonding puts some charge into orbitals that are formally empty, most often under 0.4 of an electron for each orbital and spin, but up to about 0.75 in those that point at the anions around trivalent or tetravalent Mn or Ni. So a d shell's printed occupations add up to more than its ion's count, by about 0.3 for a divalent ion in an oxide, 1 for a trivalent one, 2 for a tetravalent one, and 2 to 4.5 where it is formally empty. Cu's U is our own, since Shinagawa et al.'s fit couldn't tell it from zero. We chose 3 eV since it fits the measured enthalpies of Cu's mono- and dihalides together, and suits its oxides' gaps. Monovalent Cu's occupations add up to a little under 10, and trivalent Cu's can come close to divalent Cu's.", "caveats": ["The reference energies of O₂, F₂, Cl₂ and each metal with a U, and most values of U, were fitted to measured formation enthalpies, which may have included this crystal's.", "Copper's U was chosen here to suit its halides' measured enthalpies and its oxides' gaps, which may have included this crystal's."]}, "caution": "Some of these results are doubtful; see the notes after them.", "structure": {"cell": {"a": 10.282, "b": 5.731, "c": 10.147, "beta": 107.89}, "sites": [["Ba", "4i", 0.1289, 0, 0.3802], ["Ba", "4i", 0.2851, 0, 0.8524], ["Cu", "4i", 0.4051, 0, 0.215], ["Te", "2a", 0, 0, 0], ["Te", "2d", 0, 0.5, 0.5], ["O", "4i", 0.1763, 0, 0.1349], ["O", "4i", 0.3643, 0, 0.5953], ["O", "8j", 0.0625, 0.2409, 0.8983], ["O", "8j", 0.1025, 0.2717, 0.6324]], "relaxed_in": "r²SCAN+U (U = 3 eV on Cu)", "starting_structure": "a calculated one from the Open Quantum Materials Database", "before_relaxation": {"space_group": "C2/m", "cell": {"a": 10.242, "b": 5.714, "c": 10.159, "beta": 108.12}, "sites": [["Ba", "4i", 0.1287, 0, 0.3735], ["Ba", "4i", 0.2848, 0, 0.8555], ["Cu", "4i", 0.4066, 0, 0.2169], ["Te", "2a", 0, 0, 0], ["Te", "2d", 0, 0.5, 0.5], ["O", "4i", 0.1859, 0, 0.1251], ["O", "4i", 0.3626, 0, 0.5949], ["O", "8j", 0.0502, 0.2431, 0.8876], ["O", "8j", 0.1046, 0.2678, 0.6326]]}}, "values": {"volume_Å3_per_atom": 14.23, "density_g_per_cm3": 6.56, "formation_energy_eV_per_atom": -2.096, "band_gap_eV": 1.85, "least_direct_gap_eV": 1.92, "formation_energy_with_spin_orbit_eV_per_atom": -2.089, "band_gap_with_spin_orbit_eV": 1.84, "magnetic_order": "antiferromagnetic", "net_spin_moment_μB_per_formula_unit": 0.0, "largest_atomic_spin_moment_μB": 0.69}, "notes_on_the_results": {"notes": ["Relaxed Ba₂CuTeO₆: space group C2/m, 20 atoms in the primitive cell, 14.23 Å³ per atom, 6.56 g/cm³", "Neighbours: Ba1 and Ba2 have 12 O at 2.68 to 3.38 Å. Cu has 6 O (5 at 1.97 to 2.24 and 1 at 2.55 Å) [CuO₆ octahedron, uneven bonds, angles 71 to 99°]. Te1 and Te2 have 6 O at 1.91 to 1.95 Å [TeO₆ octahedron, angles 85 to 95°]. O1 has 1 Te at 1.91 Å, 1 Cu at 2.24 Å (Te–O–Cu 157°) and 4 Ba (1 at 2.68, 2 at 2.89 and 1 at 3.38 Å). O2 has 1 Te at 1.93 Å, 1 Cu at 2.55 Å and 4 Ba (1 at 2.72, 2 at 2.88 and 1 at 2.96 Å). O3 and O4 have 1 Te at 1.94 to 1.95 Å, 1 Cu at 1.97 to 2.05 Å (Te–O–Cu 87 to 171°) and 4 Ba at 2.81 to 3.22 Å. The shortest Cu–Te distance is 2.75 Å, Ba–Cu 3.42 Å, Ba–Te 3.53 Å and Ba–Ba 3.98 Å.", "DFT ends in this structure both from the starting structure and from a learned potential's guess.", "Formation energy: −2.096 eV per atom, from bcc Ba (space group Im-3m), Cu's fitted energy, trigonal Te (space group P3_121) and O₂'s fitted energy.", "Magnetism: antiferromagnetic, with no net moment. Spins are opposed in all of the Cu–Cu pairs at 5.30 Å and in half at 5.37 Å. The spins form (110) layers 0.9 to 4.0 Å apart, two up and two down. The moments within atomic spheres, whose radii are about 0.4 of each atom's shortest bond and so grow with it, are Cu ±0.69, O4 ±0.08 μB.", "This is the lowest state found from 13 collinear starts. On the structure relaxed from parallel spins, rougher runs with fewer k-points give the states these energies in meV per Cu, by the share of Cu–Cu pairs that are opposed: this order (all at 5.30 Å, half at 5.37 Å and all at 5.51 Å), −11.6; all at 5.30 Å, half at 5.37 Å and none at 5.51 Å, −8.9; none at 5.30 Å, half at 5.37 Å and all at 5.51 Å, −7.9; none at 5.30 Å, half at 5.37 Å and none at 5.51 Å, −5.2; parallel, 0. With the full k-points, and relaxed only where that promised a gain, this state lies 11.6 meV per Cu below parallel spins. Relaxing this order promised next to no gain, so its structure is the one to which the parallel start relaxed. The list leaves out further states, from −5.2 up.", "Occupations of the d shells' natural orbitals, out of 1 for each spin, with U = 3 eV on Cu: Cu, majority 1.00 × 3, 0.99 × 2 and minority 1.00 × 3, 0.99, 0.34.", "These electrons may settle in several states, and this is the lowest that a search found in this cell.", "Band gap (r²SCAN+U): 1.85 eV, indirect. The least direct gap is 1.92 eV. That is in the zone of the magnetic cell, which is twice as large as the crystal's primitive cell and folds its bands.", "Band gap in r²SCAN+U, with spin–orbit coupling: 1.84 eV, against 1.85 eV without it.", "Spin moments in μB with the coupling (and without it, on the same k-mesh), given without their signs, and started from the ground state's own along c: Cu 0.69 (0.69). Orbital moments aren't counted.", "In r²SCAN+U the coupling raises the formation energy by 0.007 eV per atom, to −2.089."]}, "run_times": {"this_calculation": ["r²SCAN+U single point, 10 runs (20 atoms): from 8 s (24 k-points, light settings) to 18 s (24 k-points, spin-polarised, light settings) on 4 vCPUs (AMD EPYC), summing to 2.5 min.", "r²SCAN+U single point, 16 runs (spin-polarised): from 7 s (40 atoms, 12 k-points, light settings) to 68 s (40 atoms, 96 k-points) on 16 vCPUs, summing to 4.9 min.", "r²SCAN+U search for the lowest filling of the orbitals, 2 runs (20 atoms, 15 k-points, spin-polarised, light settings): 15 s each on 4 vCPUs (AMD EPYC).", "r²SCAN+U search for the lowest filling of the orbitals (40 atoms, 6 k-points, spin-polarised, light settings): 25 s on 16 vCPUs (Intel Xeon).", "r²SCAN+U relaxation, 2 runs (20 atoms, spin-polarised, 7 steps): 13 s (32 k-points) and 51 s (24 k-points) on 16 vCPUs.", "r²SCAN+U single point with band energies, 2 runs (40 atoms, 96 k-points, spin-polarised): 85 s (bands at 53 k-points) and 4.0 min (bands at 59 k-points) on 16 vCPUs.", "r²SCAN+U+SOC single point with band energies (40 atoms, 12 k-points, bands at 14 k-points): 13 min on 16 vCPUs (Intel Xeon).", "Together these used 6.7 vCPU-hours."]}}